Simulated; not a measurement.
{"formula": "Pd4Pt2Sn", "space_group": "C2/m", "property": "Bader charges", "method": {"name": "r²SCAN, with Bader's analysis of the density", "program": "our DFT code", "known_error": "In our tests on over 100 crystals, our DFT code's and VASP's mean charges of an element differed by 0.01 e in the median, and by about 0.3 e at most, in perchlorates, where our DFT code's match a calculation with all the electrons."}, "notes": ["Sites are numbered by element in the order of the structure's list, and are given only where an element's atoms differ by 0.05 e or more.", "A Bader charge is not an oxidation state: in a salt it's usually smaller, and in an alloy it also counts how the atoms share the space.", "Our own script averages the atoms' charges, and gives any maximum of the density on a bond between two like atoms of a non-metal or metalloid to those atoms.", "Electrons between the atoms, as in an electride, count as an atom's unless the density has a maximum there.", "The values leave out spin–orbit coupling."], "values": {"mean_charges_e": {"Pd": -0.12, "Pt": -0.26, "Sn": 0.98}, "charges_of_unlike_sites_e": {"Pd1": -0.17, "Pd2": -0.06}, "mean_basin_volumes_Å3": {"Pd": 15.1, "Pt": 17.0, "Sn": 14.7}}, "structure": {"cell": {"a": 8.695, "b": 4.007, "c": 6.335, "beta": 99.03}, "sites": [["Pd", "4i", 0.2871, 0, 0.8563], ["Pd", "4i", 0.4283, 0, 0.2887], ["Pt", "4i", 0.1429, 0, 0.4299], ["Sn", "2a", 0, 0, 0]], "relaxed_in": "r²SCAN", "starting_structure": "a calculated one from the Alexandria database"}, "ground_state": {"method": "r²SCAN", "program": "our DFT code", "energy_above_hull_meV_per_atom": 0, "magnetic_order": "none"}, "run_times": {"this_property": ["Our DFT code, r²SCAN single point with Bader charges (7 atoms, 784 k-points): 41 s on 4 vCPUs (AMD EPYC)."]}}